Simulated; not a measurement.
{"material": "Cu(111) on N-ended Ta₂N(−12−11) (ε-Fe₂N structure)", "family": "metal films on conducting carbides and nitrides", "design": {"metal": "Cu(111)", "substrate": "Ta2N(-12-11):N"}, "interface": "Cu(111) on N-ended Ta₂N(−12−11) (ε-Fe₂N structure)", "metal_structure": "fcc", "model": "A clean film on a clean face, at 0 K. It is strained to a common cell with at least six of its atoms to a layer, and never to a smaller one or a multiple of that, even where the two lattices match, so it usually meets the face at many different sites. The work of adhesion is the work to part them, or twice the metal's surface energy if that is less. The contact angle follows from it by the Young–Dupré equation.", "method": "r²SCAN+rVV10 with PAW at 450 eV, in the DFT code. The learned potential PET-MAD searched for the face's reconstruction and the film's placing, and DFT relaxed the lowest that it found, with the ceramic's lower half held and the film's outer layers rigid. There is no dipole correction. Each material's crystal and surface energy, and an insulator's band edges, were calculated once beforehand, and aren't among this design's timed runs.", "check_against_measurements": {"summary": "The work of adhesion was compared with published wetting, mostly read at second hand (Samsonov 1980, Xiao 1996, Nicholas 1998, Frage 2002, and others). Nearly all is of liquid drops, whose works were divided by 0.78, the median ratio of the liquids' measured tensions to the calculated surface energies. Only six pairs on these crystals were scored, too few for a verdict. Changes between Ag, Cu, Co and Ni on TiN were 0.89 J/m² off, against 1.68 for predicting none. The one change of substrate was 2.7 J/m² off, against a single doubtful angle for Co on ZrN, so the least change is supported only for a change of metal. On TiN and TiC, Ag, Cu, Co and Sn came out 0.5 to 1.2 J/m² too high. Pairs that reacted in the laboratory or were disputed were left out, though some are allowed here, such as Co on TiC. The angle was not scored, and the height is unchecked. Those six are all on the rock salt structure. Two that were found later, Cu on Mo₂C and Ag on Ti₂SnC, were missed by 0.1 and 0.2 J/m². The second was calculated to wet fully, so its value is just twice silver's surface energy. The other structures are unchecked, as are films of Sb, Bi and compounds.", "properties": {"work of adhesion": {"bar": "missed, with an error in a change of 1.30 J/m² where at most 0.45 was allowed, on 4 independent changes where 8 were needed", "least_change_taken_as_resolved": "1.5 J/m²"}}}, "warnings": ["This face's ending names its highest atoms, or an ionic crystal's highest cation, which needn't make up its whole outer plane."], "work_of_adhesion_J_per_m2": 2.9, "work_to_part_J_per_m2": 2.9, "work_to_part_before_sides_relax_J_per_m2": 3.44, "work_to_part_by_PET_MAD_J_per_m2": 2.54, "given_back_as_sides_relax_J_per_m2": {"film": 0.16, "ceramic": 0.37}, "contact_angle_degrees": 56, "metal_surface_energy_J_per_m2": 1.85, "ceramic_surface_energy_mean_of_both_faces_J_per_m2": 2.78, "first_layer_above_highest_ceramic_atom_angstrom": 1.42, "first_layer_to_nearest_ceramic_atom": {"Cu–Ta": {"least_angstrom": 2.54, "mean_angstrom": 2.72, "film_atoms": 19, "film_atoms_near_the_least": 18, "near_means_within_angstrom": 0.35}, "Cu–N": {"least_angstrom": 1.96, "mean_angstrom": 2.77, "film_atoms": 19, "film_atoms_near_the_least": 6, "near_means_within_angstrom": 0.35}}, "in_the_top_angstrom_of_a_cell_of_the_bare_face": "3 N and 2 Ta", "area_angstrom2": 102.1, "film_principal_strains": [0.0398, -0.0586], "angle_as_laid_between_film_shortest_in_plane_bond_and_face_shortest_repeat_degrees": 8.2, "k_mesh": [3, 2, 1], "crystals": ["Ta₂N is indexed in P-31m, with a = 5.279 Å, c = 4.921 Å, as DFT relaxed it. It started from the Materials Project's entry mp-1079438, which PET-MAD relaxed first."], "structure_relaxed_by_PET_MAD": {"cell_angstrom": [[-5.792, 7.075, 0.0], [-8.641, -7.075, 0.0], [0.0, 0.0, 26.925]], "elements": ["Ta", "Ta", "Ta", "Ta", "Ta", "Ta", "N", "N", "N", "N", "Ta", "Ta", "Ta", "Ta", "Ta", "Ta", "N", "N", "Ta", "Ta", "Ta", "Ta", "Ta", "Ta", "N", "N", "N", "N", "Ta", "Ta", "Ta", "Ta", "Ta", "Ta", "N", "N", "Ta", "Ta", "Ta", "Ta", "Ta", "Ta", "N", "N", "N", "N", "Ta", "Ta", "Ta", "Ta", "Ta", "Ta", "N", "N", "Ta", "Ta", "Ta", "Ta", "Ta", "Ta", "N", "N", "N", "N", "Ta", "Ta", "Ta", "Ta", "Ta", "Ta", "N", "N", "Cu", "Cu", "Cu", "Cu", "Cu", "Cu", "Cu", "Cu", "Cu", "Cu", "Cu", "Cu", "Cu", "Cu", "Cu", "Cu", "Cu", "Cu", "Cu", "Cu", "Cu", "Cu", "Cu", "Cu", "Cu", "Cu", "Cu", "Cu", "Cu", "Cu", "Cu", "Cu", "Cu", "Cu", "Cu", "Cu", "Cu", "Cu", "Cu", "Cu", "Cu", "Cu", "Cu", "Cu", "Cu", "Cu", "Cu", "Cu", "Cu", "Cu", "Cu", "Cu", "Cu", "Cu", "Cu", "Cu", "Cu", "Cu", "Cu", "Cu", "Cu", "Cu", "Cu", "Cu", "Cu", "Cu", "Cu", "Cu", "Cu", "Cu", "Cu", "Cu", "Cu", "Cu", "Cu", "Cu"], "positions_angstrom": [[-5.259, 1.602, 5.676], [-12.475, 1.602, 5.676], [-8.592, -3.21, 5.649], [-7.167, 3.865, 5.649], [-10.634, -0.716, 5.649], [-3.417, -0.716, 5.649], [-8.851, -5.278, 5.5], [-7.426, 1.796, 5.5], [-12.713, -0.562, 5.501], [-5.496, -0.562, 5.501], [-4.311, 4.387, 5.88], [-5.735, -2.687, 5.88], [-2.342, 1.981, 5.88], [-9.558, 1.981, 5.88], [-7.58, -0.298, 5.95], [-6.156, 6.776, 5.95], [-9.099, -1.542, 6.813], [-7.674, 5.533, 6.813], [-10.605, -2.775, 7.81], [-9.181, 4.3, 7.81], [-8.698, -5.167, 7.843], [-7.274, 1.908, 7.843], [-12.574, -0.433, 7.844], [-5.357, -0.433, 7.844], [-4.104, 4.486, 7.971], [-5.528, -2.589, 7.971], [-2.204, 2.166, 7.97], [-9.42, 2.166, 7.97], [-2.381, 0.018, 8.198], [-9.597, 0.018, 8.198], [-6.243, 4.736, 8.197], [-7.668, -2.338, 8.197], [-4.323, 2.368, 8.208], [-11.54, 2.368, 8.208], [-5.792, 1.166, 9.18], [-7.217, -5.908, 9.18], [-7.279, -0.052, 10.19], [-0.06, -0.057, 10.167], [-3.895, 4.671, 10.179], [-5.324, -2.414, 10.18], [-1.982, 2.345, 10.165], [-9.203, 2.334, 10.199], [-2.189, 0.194, 10.357], [-9.405, 0.198, 10.398], [-6.038, 4.89, 10.389], [-7.462, -2.184, 10.382], [-6.281, 2.765, 10.493], [-7.704, -4.308, 10.482], [-4.318, 0.377, 10.48], [-11.539, 0.376, 10.493], [-9.6, -1.942, 10.625], [-8.18, 5.117, 10.612], [-11.112, -3.178, 11.599], [-3.884, -3.181, 11.622], [-3.963, 2.662, 12.504], [-5.396, -4.404, 12.536], [-2.049, 0.38, 12.512], [-9.268, 0.359, 12.608], [-5.834, 4.994, 12.562], [-7.26, -2.081, 12.571], [-6.062, 2.864, 12.612], [-7.501, -4.214, 12.609], [-4.18, 0.582, 12.622], [-11.411, 0.569, 12.606], [-11.538, -1.507, 12.878], [-4.364, -1.49, 12.836], [-9.564, -3.956, 12.839], [-8.133, 3.092, 12.898], [-6.283, 0.77, 12.843], [-13.505, 0.771, 12.896], [-7.72, -0.455, 13.684], [-0.554, -0.435, 13.602], [-14.143, 2.751, 15.283], [-12.196, 1.235, 15.288], [-16.044, 6.806, 15.24], [-14.037, 5.277, 15.161], [-16.321, 1.767, 15.035], [-14.472, 0.154, 15.401], [-12.448, -1.307, 15.302], [-16.174, 4.31, 15.093], [-18.32, 0.416, 15.046], [-16.437, -1.319, 14.666], [-14.453, -2.593, 15.355], [-18.241, 3.214, 15.082], [-20.441, -0.746, 15.146], [-18.483, -2.254, 15.262], [-16.536, -3.692, 15.426], [-20.29, 1.96, 15.296], [-11.967, 3.794, 15.088], [-18.653, -4.78, 14.992], [-22.468, 0.9, 15.149], [-14.629, 4.082, 17.288], [-12.63, 2.584, 17.306], [-10.665, 1.065, 17.285], [-14.472, 6.633, 17.278], [-16.726, 2.926, 17.255], [-14.774, 1.479, 17.36], [-12.814, -0.029, 17.352], [-16.621, 5.532, 17.297], [-18.801, 1.76, 17.244], [-16.826, 0.28, 17.092], [-14.898, -1.214, 17.359], [-18.709, 4.369, 17.322], [-20.969, 0.639, 17.288], [-18.986, -0.806, 17.253], [-17.016, -2.273, 17.322], [-15.036, -3.837, 17.386], [-21.116, -1.941, 17.258], [-19.127, -3.454, 17.296], [-17.175, -4.977, 17.327], [-15.083, 5.357, 19.369], [-13.104, 3.868, 19.369], [-11.125, 2.378, 19.369], [-9.146, 0.889, 19.369], [-17.207, 4.24, 19.369], [-15.228, 2.751, 19.369], [-13.249, 1.261, 19.369], [-11.27, -0.228, 19.369], [-19.331, 3.123, 19.369], [-17.352, 1.634, 19.369], [-15.373, 0.144, 19.369], [-13.394, -1.345, 19.369], [-21.455, 2.006, 19.369], [-19.476, 0.517, 19.369], [-17.497, -0.973, 19.369], [-15.518, -2.462, 19.369], [-21.6, -0.6, 19.369], [-19.621, -2.09, 19.369], [-17.642, -3.579, 19.369], [-13.86, 2.627, 21.424], [-11.881, 1.137, 21.424], [-15.694, 6.722, 21.424], [-13.715, 5.233, 21.424], [-15.984, 1.51, 21.424], [-14.005, 0.02, 21.424], [-12.026, -1.469, 21.424], [-15.839, 4.116, 21.424], [-18.108, 0.392, 21.424], [-16.129, -1.097, 21.424], [-14.15, -2.586, 21.424], [-17.963, 2.999, 21.424], [-20.232, -0.725, 21.424], [-18.253, -2.214, 21.424], [-16.274, -3.703, 21.424], [-20.088, 1.882, 21.424], [-11.736, 3.744, 21.424], [-18.398, -4.82, 21.424], [-22.212, 0.765, 21.424]]}, "structure_relaxed_by_DFT": {"cell_angstrom": [[-5.792, 7.075, 0.0], [-8.641, -7.075, 0.0], [0.0, 0.0, 26.925]], "elements": ["Ta", "Ta", "Ta", "Ta", "Ta", "Ta", "N", "N", "N", "N", "Ta", "Ta", "Ta", "Ta", "Ta", "Ta", "N", "N", "Ta", "Ta", "Ta", "Ta", "Ta", "Ta", "N", "N", "N", "N", "Ta", "Ta", "Ta", "Ta", "Ta", "Ta", "N", "N", "Ta", "Ta", "Ta", "Ta", "Ta", "Ta", "N", "N", "N", "N", "Ta", "Ta", "Ta", "Ta", "Ta", "Ta", "N", "N", "Ta", "Ta", "Ta", "Ta", "Ta", "Ta", "N", "N", "N", "N", "Ta", "Ta", "Ta", "Ta", "Ta", "Ta", "N", "N", "Cu", "Cu", "Cu", "Cu", "Cu", "Cu", "Cu", "Cu", "Cu", "Cu", "Cu", "Cu", "Cu", "Cu", "Cu", "Cu", "Cu", "Cu", "Cu", "Cu", "Cu", "Cu", "Cu", "Cu", "Cu", "Cu", "Cu", "Cu", "Cu", "Cu", "Cu", "Cu", "Cu", "Cu", "Cu", "Cu", "Cu", "Cu", "Cu", "Cu", "Cu", "Cu", "Cu", "Cu", "Cu", "Cu", "Cu", "Cu", "Cu", "Cu", "Cu", "Cu", "Cu", "Cu", "Cu", "Cu", "Cu", "Cu", "Cu", "Cu", "Cu", "Cu", "Cu", "Cu", "Cu", "Cu", "Cu", "Cu", "Cu", "Cu", "Cu", "Cu", "Cu", "Cu", "Cu", "Cu"], "positions_angstrom": [[-5.259, 1.602, 5.676], [-12.475, 1.602, 5.676], [-8.592, -3.21, 5.649], [-7.167, 3.865, 5.649], [-10.634, -0.716, 5.649], [-3.417, -0.716, 5.649], [-8.851, -5.278, 5.5], [-7.426, 1.796, 5.5], [-12.713, -0.562, 5.501], [-5.496, -0.562, 5.501], [-4.311, 4.387, 5.88], [-5.735, -2.687, 5.88], [-2.342, 1.981, 5.88], [-9.558, 1.981, 5.88], [-7.58, -0.298, 5.95], [-6.156, 6.776, 5.95], [-9.099, -1.542, 6.813], [-7.674, 5.533, 6.813], [-10.605, -2.775, 7.81], [-9.181, 4.3, 7.81], [-8.698, -5.167, 7.843], [-7.274, 1.908, 7.843], [-12.574, -0.433, 7.844], [-5.357, -0.433, 7.844], [-4.104, 4.486, 7.971], [-5.528, -2.589, 7.971], [-2.204, 2.166, 7.97], [-9.42, 2.166, 7.97], [-2.381, 0.018, 8.198], [-9.597, 0.018, 8.198], [-6.243, 4.736, 8.197], [-7.668, -2.338, 8.197], [-4.323, 2.368, 8.208], [-11.54, 2.368, 8.208], [-5.792, 1.166, 9.18], [-7.217, -5.908, 9.18], [-7.273, -0.049, 10.177], [-0.051, -0.051, 10.17], [-3.9, 4.671, 10.157], [-5.325, -2.406, 10.158], [-1.982, 2.33, 10.142], [-9.198, 2.324, 10.173], [-2.176, 0.17, 10.353], [-9.387, 0.172, 10.378], [-6.049, 4.905, 10.373], [-7.474, -2.17, 10.37], [-6.269, 2.764, 10.481], [-7.68, -4.314, 10.484], [-4.316, 0.393, 10.478], [-11.535, 0.383, 10.484], [-9.608, -1.961, 10.56], [-8.184, 5.104, 10.564], [-11.113, -3.195, 11.558], [-3.886, -3.191, 11.598], [-3.98, 2.629, 12.46], [-5.415, -4.44, 12.477], [-2.039, 0.354, 12.49], [-9.257, 0.345, 12.563], [-5.843, 5.0, 12.539], [-7.262, -2.071, 12.536], [-6.068, 2.867, 12.584], [-7.508, -4.208, 12.595], [-4.171, 0.558, 12.625], [-11.39, 0.55, 12.578], [-11.579, -1.533, 12.817], [-4.413, -1.508, 12.794], [-9.577, -4.006, 12.788], [-8.145, 3.025, 12.84], [-6.297, 0.747, 12.826], [-13.51, 0.746, 12.876], [-7.75, -0.483, 13.679], [-0.571, -0.459, 13.604], [-14.154, 2.751, 15.214], [-12.181, 1.254, 15.189], [-16.026, 6.797, 15.143], [-14.019, 5.26, 15.128], [-16.342, 1.771, 14.953], [-14.434, 0.204, 15.358], [-12.441, -1.282, 15.231], [-16.172, 4.323, 15.002], [-18.374, 0.474, 14.902], [-16.456, -1.21, 14.759], [-14.458, -2.54, 15.29], [-18.262, 3.245, 15.013], [-20.455, -0.735, 15.102], [-18.484, -2.221, 15.211], [-16.53, -3.651, 15.335], [-20.313, 1.993, 15.192], [-11.951, 3.801, 14.965], [-18.64, -4.769, 14.885], [-22.476, 0.917, 15.097], [-14.617, 4.083, 17.216], [-12.614, 2.589, 17.212], [-10.636, 1.071, 17.182], [-14.453, 6.641, 17.195], [-16.72, 2.948, 17.159], [-14.774, 1.496, 17.289], [-12.791, -0.01, 17.267], [-16.604, 5.536, 17.207], [-18.798, 1.788, 17.142], [-16.827, 0.298, 16.99], [-14.896, -1.185, 17.276], [-18.702, 4.392, 17.238], [-20.957, 0.659, 17.201], [-18.975, -0.786, 17.172], [-17.007, -2.261, 17.249], [-15.025, -3.815, 17.296], [-21.095, -1.947, 17.171], [-19.114, -3.455, 17.199], [-17.16, -4.948, 17.237], [-15.094, 5.36, 19.274], [-13.115, 3.87, 19.274], [-11.136, 2.381, 19.274], [-9.157, 0.891, 19.274], [-17.218, 4.243, 19.274], [-15.239, 2.753, 19.274], [-13.26, 1.264, 19.274], [-11.281, -0.226, 19.274], [-19.342, 3.126, 19.274], [-17.363, 1.636, 19.274], [-15.384, 0.147, 19.274], [-13.405, -1.343, 19.274], [-21.466, 2.009, 19.274], [-19.487, 0.519, 19.274], [-17.508, -0.97, 19.274], [-15.529, -2.46, 19.274], [-21.611, -0.598, 19.274], [-19.632, -2.087, 19.274], [-17.653, -3.577, 19.274], [-13.872, 2.629, 21.33], [-11.893, 1.14, 21.33], [-15.706, 6.725, 21.33], [-13.727, 5.236, 21.33], [-15.996, 1.512, 21.33], [-14.017, 0.023, 21.33], [-12.038, -1.467, 21.33], [-15.851, 4.118, 21.33], [-18.12, 0.395, 21.33], [-16.141, -1.094, 21.33], [-14.162, -2.584, 21.33], [-17.975, 3.001, 21.33], [-20.244, -0.722, 21.33], [-18.265, -2.212, 21.33], [-16.286, -3.701, 21.33], [-20.099, 1.884, 21.33], [-11.748, 3.746, 21.33], [-18.41, -4.818, 21.33], [-22.223, 0.767, 21.33]]}, "run_times": ["search of a film's placings with PET-MAD (148 atoms): 102 s on 16 vCPUs (AMD EPYC).", "r²SCAN+rVV10 relaxation of a slab, 5 runs (72 to 148 atoms): 77 to 622 s each on 16 vCPUs (AMD EPYC, Intel Xeon)."]}